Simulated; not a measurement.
{"material": "amorphous Mg₀.₉Hf₀.₁O₁.₁ on monolayer WSe₂", "family": "amorphous insulators on monolayer channels", "design": {"channel": "WSe2", "host": "Mg", "guest": "Hf", "share": 0.1, "nitrogen": 0}, "what": "one periodic stack of amorphous Mg₀.₉Hf₀.₁O₁.₁ and monolayer WSe₂, with two interfaces", "formula": "Hf7Mg64W12H8O82Se24", "method": "A stack is periodic, with one perfect trigonal prismatic sheet of 12 formula units between the two faces of a film of the insulator. The film was melted and quenched alone by the learned potential PET-MAD, with every mass set to 25 u, and four hydrogens on each face, which extra anions balance (two H₂O in an oxide). Restraints kept it within 21 Å, the anions apart, and each hydrogen on an anion near its face. That potential, with D3's dispersion, laid the sheet on the film and set the stack's height. Then r²SCAN+rVV10 relaxed its atoms for up to about eight steps at Γ, and r²SCAN at one other k-point lined up the sheet and the film's middle by the potentials at their atoms. The insulator's edges are medians over 6 cells of the glass alone, which PET-MAD quenched and r²SCAN relaxed. They are from PBE0 with 1/ε∞ of exact exchange, in one snapshot of PET-MAD's zero-point and 300 K vibrations. The sheet is cut from the 2H crystal, as r²SCAN+rVV10 relaxes that. Its edges are the free sheet's in HSE06, each moved as spin–orbit coupling moves r²SCAN's. The code is our DFT code, but for the crystal, the spin–orbit shifts and the glass's ε∞, which are VASP's.", "check_against_measurements": {"summary": "This method failed its check, against 20 barriers for holes by photoemission on MoS₂ and WS₂ of one or more layers. A change of insulator was 1.31 eV off (root mean square), where 0.5 was allowed and predicting no change gives 1.28. The values were 1.0 eV off, and the worst, one each of TiO₂ and ZnO, 2.5 eV. Three changes of channel on silica were 0.95 eV off, against 0.57. Six conduction edges by internal photoemission were from 0.4 eV too low to 1.4 eV too high. These figures are from before hydrogen was tethered to the anions in the melt. The channel's gap, which the barrier for electrons subtracts, is unchecked, as are the density, the permittivity and the bonds.", "properties": {}}, "caveats": ["The barriers rest on the dipoles of the film's faces, which the potential and the assumed amount of hydrogen set, and the standard errors leave that out. The potential feels no long-range field, and nothing keeps a film unpolarised. So a stack's barriers are for the film's middle, between faces whose own can differ by 2 eV. An insulator that is grown on a sheet may meet it quite differently, and its screening of the sheet's gap isn't included.", "A stack has a gap if r²SCAN gives it over 0.3 eV at its one k-point. The others are averaged in, and the mean is unsound if they are the majority.", "By our own rule, a cell is partly crystallised if its cations' strongest Bragg peak is over half a perfect crystal's. Glassy ones have 0.15 to 0.4 of it, and some lie between.", "The hybrid's gaps of these glasses can miss those of real films by about 2 eV either way. Silica's is 9.9 eV against a measured 8.9 (Afanas'ev and Stesmans, 2000).", "The quick quench leaves defects in some films, such as molecules of water, or silicon with under four anions."], "this_stack": {"electron_barrier_ev": 2.538, "hole_barrier_ev": 1.551, "r2scan_gap_at_one_k_point_ev": 1.524}, "mean_of_all_stacks": {"electron_barrier_ev": 2.416, "hole_barrier_ev": 1.674, "percent_with_a_gap": 100.0}, "partly_crystallised": false, "strongest_bragg_peak_of_the_cations": 0.283, "closest_pair_across_without_hydrogen": {"atoms": "Se–Mg", "angstrom": 2.77}, "hydrogens_on_no_anion": 0, "oxygens_with_two_or_more_hydrogens": 0, "quench_ps": 15.3, "structure_from_learned_potential": {"lattice_angstrom": [[11.424, 0.0, 0.0], [-5.712, 9.894, 0.0], [0.0, 0.0, 24.613]], "sites_fractional": [["W", 0.1727, 0.7016, 0.0754], ["Se", 0.8398, 0.3683, 0.0057], ["Se", 0.8368, 0.3672, 0.1391], ["W", 0.3374, 0.0328, 0.0739], ["Se", 0.0057, 0.7015, 0.0092], ["Se", 0.0032, 0.6995, 0.1425], ["W", 0.1696, 0.2006, 0.0748], ["Se", 0.8389, 0.8671, 0.0059], ["Se", 0.8359, 0.867, 0.1416], ["W", 0.3386, 0.5346, 0.0752], ["Se", 0.0045, 0.2003, 0.0061], ["Se", 0.0023, 0.1989, 0.142], ["W", 0.5033, 0.8666, 0.0732], ["Se", 0.1727, 0.5355, 0.0083], ["Se", 0.1709, 0.5332, 0.1428], ["W", 0.5035, 0.3676, 0.0732], ["Se", 0.1695, 0.0336, 0.0081], ["Se", 0.1714, 0.0338, 0.142], ["W", 0.671, 0.7016, 0.0733], ["Se", 0.3348, 0.3665, 0.0069], ["Se", 0.3381, 0.3669, 0.1421], ["W", 0.8377, 0.0332, 0.0735], ["Se", 0.5032, 0.699, 0.006], ["Se", 0.5058, 0.7025, 0.1417], ["W", 0.6704, 0.1998, 0.072], ["Se", 0.336, 0.8662, 0.006], ["Se", 0.3393, 0.8678, 0.142], ["W", 0.8369, 0.5344, 0.0737], ["Se", 0.5024, 0.1995, 0.0054], ["Se", 0.5053, 0.201, 0.1397], ["W", 0.003, 0.867, 0.0752], ["Se", 0.671, 0.5337, 0.0059], ["Se", 0.6695, 0.5356, 0.1402], ["W", 0.0055, 0.3666, 0.074], ["Se", 0.6712, 0.0326, 0.0051], ["Se", 0.6703, 0.0337, 0.1399], ["O", 0.6724, 0.3961, 0.2503], ["O", 0.4118, 0.0455, 0.7112], ["Mg", 0.6776, 0.7298, 0.4354], ["O", 0.7098, 0.847, 0.3716], ["Mg", 0.3013, 0.3207, 0.3043], ["Hf", 0.4992, 0.7314, 0.3434], ["O", 0.6792, 0.1035, 0.4436], ["Mg", 0.6926, 0.4075, 0.4656], ["Mg", 0.6029, 0.1898, 0.7155], ["O", 0.9318, 0.5207, 0.6881], ["Mg", 0.1251, 0.4802, 0.316], ["Mg", 0.6697, 0.0652, 0.3009], ["Hf", 0.3259, 0.9657, 0.6359], ["Mg", 0.0286, 0.5469, 0.4136], ["O", 0.3058, 0.0364, 0.3811], ["Mg", 0.7692, 0.2172, 0.5137], ["Mg", 0.7972, 0.2544, 0.3945], ["Mg", 0.5204, 0.4715, 0.6886], ["O", 0.5781, 0.6675, 0.6734], ["Mg", 0.5409, 0.6257, 0.8488], ["O", 0.8506, 0.8756, 0.4644], ["Mg", 0.3129, 0.1831, 0.4261], ["O", 0.9995, 0.0188, 0.5665], ["Mg", 0.0254, 0.5399, 0.8664], ["Mg", 0.9859, 0.1806, 0.5882], ["Mg", 0.8057, 0.0166, 0.4173], ["Mg", 0.0577, 0.2121, 0.3699], ["Mg", 0.3541, 0.1853, 0.7102], ["O", 0.9934, 0.1519, 0.446], ["Mg", 0.5351, 0.9228, 0.7873], ["Mg", 0.8712, 0.719, 0.8323], ["O", 0.2282, 0.0186, 0.8771], ["O", 0.3082, 0.164, 0.2718], ["O", 0.7645, 0.9721, 0.6711], ["Mg", 0.5314, 0.445, 0.3944], ["Mg", 0.1997, 0.8825, 0.43], ["Mg", 0.2532, 0.7844, 0.5252], ["O", 0.0384, 0.5289, 0.5963], ["Mg", 0.2754, 0.6222, 0.7948], ["Mg", 0.6077, 0.3015, 0.6091], ["O", 0.0052, 0.7008, 0.8828], ["O", 0.4608, 0.9009, 0.6266], ["Mg", 0.9389, 0.1598, 0.2753], ["O", 0.6044, 0.2614, 0.8269], ["O", 0.5676, 0.3385, 0.7199], ["Mg", 0.7963, 0.5728, 0.6873], ["O", 0.8683, 0.6361, 0.5302], ["O", 0.9661, 0.5035, 0.3247], ["Hf", 0.8661, 0.1088, 0.7261], ["Mg", 0.1777, 0.0012, 0.3179], ["O", 0.9206, 0.7666, 0.6556], ["O", 0.6578, 0.487, 0.6293], ["Mg", 0.4466, 0.1582, 0.5141], ["O", 0.5094, 0.2742, 0.4362], ["O", 0.3068, 0.6524, 0.3187], ["O", 0.0876, 0.8874, 0.4868], ["Mg", 0.185, 0.8364, 0.8466], ["O", 0.6514, 0.2273, 0.3421], ["O", 0.7038, 0.5721, 0.4324], ["O", 0.1668, 0.8386, 0.2914], ["O", 0.2142, 0.7863, 0.6842], ["Mg", 0.2823, 0.8727, 0.7523], ["Mg", 0.9038, 0.3706, 0.6446], ["Mg", 0.3272, 0.3563, 0.5313], ["Mg", 0.0449, 0.3347, 0.4691], ["O", 0.1429, 0.2295, 0.8359], ["O", 0.1239, 0.3119, 0.2928], ["O", 0.4119, 0.7575, 0.7456], ["O", 0.2004, 0.0478, 0.6608], ["O", 0.5093, 0.9139, 0.3456], ["O", 0.413, 0.1491, 0.5946], ["Mg", 0.9683, 0.5553, 0.7628], ["Hf", 0.8171, 0.8626, 0.3054], ["O", 0.4927, 0.5243, 0.5404], ["O", 0.1703, 0.8341, 0.5852], ["Mg", 0.1945, 0.3776, 0.6763], ["O", 0.6947, 0.5985, 0.8673], ["Hf", 0.3193, 0.3627, 0.7924], ["O", 0.9341, 0.9078, 0.8533], ["O", 0.5903, 0.8093, 0.4779], ["O", 0.0081, 0.0139, 0.3241], ["O", 0.4999, 0.4044, 0.3176], ["O", 0.1254, 0.8976, 0.7765], ["Mg", 0.5565, 0.7097, 0.7451], ["O", 0.2647, 0.2929, 0.3836], ["Mg", 0.4984, 0.6554, 0.599], ["O", 0.1391, 0.6693, 0.8053], ["Mg", 0.3511, 0.7326, 0.6705], ["O", 0.8375, 0.699, 0.2927], ["O", 0.8711, 0.1409, 0.8151], ["Mg", 0.7549, 0.2326, 0.8155], ["Mg", 0.6493, 0.5552, 0.2786], ["Mg", 0.9139, 0.7325, 0.456], ["O", 0.2459, 0.4442, 0.4902], ["Mg", 0.9993, 0.6925, 0.3204], ["O", 0.8166, 0.2313, 0.2522], ["Mg", 0.8037, 0.9591, 0.8406], ["O", 0.9848, 0.0285, 0.745], ["O", 0.3852, 0.9341, 0.8231], ["Mg", 0.7596, 0.9006, 0.5283], ["Mg", 0.7653, 0.8061, 0.6489], ["Mg", 0.5097, 0.0914, 0.4003], ["O", 0.2727, 0.1753, 0.5056], ["O", 0.3824, 0.6645, 0.8679], ["O", 0.9647, 0.3133, 0.542], ["O", 0.4659, 0.5939, 0.4068], ["O", 0.6816, 0.0951, 0.7526], ["Hf", 0.1864, 0.5047, 0.5641], ["O", 0.5169, 0.532, 0.7751], ["Mg", 0.0383, 0.3225, 0.8286], ["O", 0.0993, 0.4373, 0.8933], ["O", 0.3287, 0.3418, 0.7048], ["Mg", 0.654, 0.0297, 0.625], ["O", 0.7158, 0.042, 0.5501], ["Mg", 0.5114, 0.2367, 0.2923], ["Mg", 0.275, 0.4558, 0.4113], ["O", 0.6977, 0.7591, 0.5779], ["O", 0.9168, 0.4043, 0.8121], ["Mg", 0.8014, 0.3683, 0.2937], ["O", 0.6521, 0.2964, 0.5321], ["O", 0.1243, 0.6015, 0.4925], ["O", 0.4897, 0.048, 0.2625], ["Mg", 0.5579, 0.9526, 0.4941], ["Mg", 0.4182, 0.1209, 0.8335], ["O", 0.8183, 0.6006, 0.769], ["Mg", 0.0541, 0.6791, 0.6416], ["O", 0.0364, 0.7197, 0.4002], ["O", 0.635, 0.8231, 0.8121], ["O", 0.5955, 0.6954, 0.2863], ["Mg", 0.038, 0.0287, 0.4858], ["Mg", 0.4384, 0.6304, 0.4912], ["Mg", 0.2027, 0.126, 0.5885], ["Mg", 0.0496, 0.9147, 0.7037], ["Hf", 0.1016, 0.0465, 0.8145], ["O", 0.7082, 0.2221, 0.6459], ["O", 0.0965, 0.4185, 0.395], ["O", 0.1896, 0.3098, 0.5912], ["O", 0.3102, 0.1771, 0.7882], ["Mg", 0.2771, 0.4842, 0.9074], ["O", 0.7782, 0.9789, 0.2599], ["Mg", 0.6874, 0.5871, 0.5616], ["O", 0.2872, 0.5551, 0.6382], ["O", 0.3877, 0.9573, 0.4823], ["O", 0.1966, 0.4357, 0.7694], ["O", 0.3918, 0.4413, 0.8668], ["O", 0.9833, 0.2564, 0.6716], ["Mg", 0.9986, 0.8302, 0.5618], ["Mg", 0.3411, 0.8595, 0.3011], ["O", 0.3555, 0.6866, 0.5482], ["Mg", 0.9457, 0.5166, 0.5264], ["Mg", 0.6406, 0.4388, 0.7933], ["O", 0.8622, 0.3957, 0.4529], ["O", 0.8566, 0.149, 0.3512], ["H", 0.6932, 0.3941, 0.2126], ["H", 0.4734, 0.0422, 0.224], ["H", 0.7886, 0.2159, 0.215], ["H", 0.2817, 0.1342, 0.235], ["H", 0.3998, 0.7538, 0.877], ["H", 0.6874, 0.5595, 0.9026], ["H", 0.9854, 0.7189, 0.919], ["H", 0.2098, 0.0329, 0.914]]}, "structure_after_r2scan": {"lattice_angstrom": [[11.424, 0.0, 0.0], [-5.712, 9.894, 0.0], [0.0, 0.0, 24.613]], "sites_fractional": [["W", 0.1411, 0.7383, 0.0746], ["Se", 0.81, 0.4077, 0.0044], ["Se", 0.8106, 0.4052, 0.1384], ["W", 0.3084, 0.0723, 0.0728], ["Se", 0.9745, 0.7404, 0.0079], ["Se", 0.9737, 0.7391, 0.1424], ["W", 0.1406, 0.2385, 0.0727], ["Se", 0.8078, 0.9046, 0.0047], ["Se", 0.8072, 0.9059, 0.1415], ["W", 0.3078, 0.5742, 0.0735], ["Se", 0.9754, 0.2391, 0.0037], ["Se", 0.976, 0.2384, 0.1403], ["W", 0.4744, 0.9052, 0.0728], ["Se", 0.1423, 0.5747, 0.005], ["Se", 0.141, 0.5712, 0.142], ["W", 0.4754, 0.4052, 0.0734], ["Se", 0.1401, 0.0714, 0.0054], ["Se", 0.1417, 0.0729, 0.141], ["W", 0.6413, 0.7394, 0.0736], ["Se", 0.3087, 0.4068, 0.0065], ["Se", 0.3078, 0.4057, 0.1409], ["W", 0.8092, 0.0719, 0.0724], ["Se", 0.4752, 0.7393, 0.0054], ["Se", 0.4749, 0.7401, 0.1417], ["W", 0.6413, 0.2385, 0.0714], ["Se", 0.3064, 0.9036, 0.0054], ["Se", 0.3084, 0.9059, 0.1412], ["W", 0.8074, 0.5729, 0.0736], ["Se", 0.4741, 0.2392, 0.0042], ["Se", 0.4758, 0.2381, 0.1403], ["W", 0.9736, 0.9061, 0.0739], ["Se", 0.6407, 0.5722, 0.006], ["Se", 0.6409, 0.5727, 0.1417], ["W", 0.9777, 0.4059, 0.072], ["Se", 0.6415, 0.0712, 0.0042], ["Se", 0.6421, 0.0722, 0.1393], ["O", 0.6672, 0.3914, 0.2512], ["O", 0.4211, 0.0364, 0.7102], ["Mg", 0.6868, 0.7252, 0.4335], ["O", 0.7111, 0.8422, 0.3702], ["Mg", 0.3013, 0.3156, 0.3038], ["Hf", 0.5005, 0.7257, 0.3429], ["O", 0.6826, 0.0897, 0.4454], ["Mg", 0.6997, 0.405, 0.4649], ["Mg", 0.6117, 0.1791, 0.7153], ["O", 0.9436, 0.5127, 0.6922], ["Mg", 0.1277, 0.4756, 0.315], ["Mg", 0.6694, 0.0608, 0.3002], ["Hf", 0.336, 0.9552, 0.6352], ["Mg", 0.0294, 0.5386, 0.4119], ["O", 0.3111, 0.0305, 0.378], ["Mg", 0.7752, 0.208, 0.5134], ["Mg", 0.7924, 0.2406, 0.3949], ["Mg", 0.5294, 0.4633, 0.6878], ["O", 0.582, 0.658, 0.6732], ["Mg", 0.5559, 0.6141, 0.8509], ["O", 0.8618, 0.8674, 0.4613], ["Mg", 0.3201, 0.1778, 0.4238], ["O", 0.9986, 0.0003, 0.5634], ["Mg", 0.0438, 0.5299, 0.8714], ["Mg", 0.982, 0.1646, 0.5805], ["Mg", 0.8099, 0.0086, 0.418], ["Mg", 0.0585, 0.2014, 0.3687], ["Mg", 0.3614, 0.1756, 0.7091], ["O", 0.998, 0.144, 0.4457], ["Mg", 0.5469, 0.9157, 0.7885], ["Mg", 0.8849, 0.7102, 0.8366], ["O", 0.2429, 0.0118, 0.8791], ["O", 0.3092, 0.1599, 0.2713], ["O", 0.7764, 0.9625, 0.6737], ["Mg", 0.5367, 0.442, 0.395], ["Mg", 0.2031, 0.8754, 0.4256], ["Mg", 0.2474, 0.7827, 0.5208], ["O", 0.0407, 0.5211, 0.5966], ["Mg", 0.2942, 0.6229, 0.7994], ["Mg", 0.6176, 0.2914, 0.6088], ["O", 0.0201, 0.6895, 0.887], ["O", 0.4727, 0.8908, 0.6257], ["Mg", 0.9377, 0.1611, 0.2746], ["O", 0.6155, 0.2523, 0.8281], ["O", 0.5713, 0.3256, 0.72], ["Mg", 0.8079, 0.5649, 0.6905], ["O", 0.8683, 0.6226, 0.528], ["O", 0.9685, 0.4991, 0.3219], ["Hf", 0.8787, 0.102, 0.7273], ["Mg", 0.1785, 0.9951, 0.3156], ["O", 0.9274, 0.7566, 0.6595], ["O", 0.669, 0.4781, 0.6308], ["Mg", 0.4547, 0.1559, 0.5118], ["O", 0.5124, 0.2785, 0.4387], ["O", 0.3102, 0.6502, 0.3164], ["O", 0.0977, 0.8719, 0.4867], ["Mg", 0.1965, 0.8284, 0.8486], ["O", 0.6505, 0.2172, 0.3425], ["O", 0.7137, 0.5688, 0.4285], ["O", 0.1674, 0.8333, 0.2878], ["O", 0.2261, 0.777, 0.6846], ["Mg", 0.2926, 0.8663, 0.7526], ["Mg", 0.9145, 0.3637, 0.6474], ["Mg", 0.3267, 0.3443, 0.5298], ["Mg", 0.0474, 0.3279, 0.4666], ["O", 0.1643, 0.2256, 0.8467], ["O", 0.1248, 0.3068, 0.2905], ["O", 0.4232, 0.75, 0.7465], ["O", 0.2094, 0.0383, 0.6604], ["O", 0.5087, 0.9089, 0.3468], ["O", 0.4234, 0.1363, 0.5925], ["Mg", 0.9791, 0.5438, 0.7676], ["Hf", 0.8184, 0.8604, 0.3037], ["O", 0.4944, 0.514, 0.5404], ["O", 0.1751, 0.8263, 0.5862], ["Mg", 0.2044, 0.3573, 0.6644], ["O", 0.7192, 0.6231, 0.8806], ["Hf", 0.3377, 0.3553, 0.7923], ["O", 0.9484, 0.9011, 0.8561], ["O", 0.6023, 0.8017, 0.4791], ["O", 0.0091, 0.007, 0.3238], ["O", 0.4997, 0.4004, 0.3186], ["O", 0.1346, 0.889, 0.7792], ["Mg", 0.5669, 0.7013, 0.746], ["O", 0.2629, 0.2821, 0.3821], ["Mg", 0.5053, 0.6483, 0.5981], ["O", 0.1512, 0.6594, 0.8095], ["Mg", 0.3613, 0.7209, 0.671], ["O", 0.8387, 0.6974, 0.2902], ["O", 0.8828, 0.1284, 0.8175], ["Mg", 0.7663, 0.2231, 0.8177], ["Mg", 0.6483, 0.5515, 0.2791], ["Mg", 0.919, 0.7219, 0.4539], ["O", 0.2496, 0.4372, 0.489], ["Mg", 0.0003, 0.6869, 0.3175], ["O", 0.8158, 0.2321, 0.2508], ["Mg", 0.8133, 0.9454, 0.8419], ["O", 0.0024, 0.0283, 0.7474], ["O", 0.3959, 0.9262, 0.8233], ["Mg", 0.776, 0.8915, 0.5284], ["Mg", 0.7723, 0.7951, 0.6495], ["Mg", 0.5069, 0.0567, 0.4007], ["O", 0.2724, 0.1614, 0.5034], ["O", 0.3912, 0.6342, 0.8712], ["O", 0.9717, 0.3113, 0.5394], ["O", 0.4685, 0.5883, 0.4054], ["O", 0.6948, 0.0897, 0.754], ["Hf", 0.1907, 0.5076, 0.5595], ["O", 0.532, 0.5247, 0.7751], ["Mg", 0.0462, 0.3071, 0.8342], ["O", 0.1048, 0.418, 0.9035], ["O", 0.3357, 0.3363, 0.7052], ["Mg", 0.6669, 0.0206, 0.6263], ["O", 0.7387, 0.0385, 0.5522], ["Mg", 0.5087, 0.2286, 0.2958], ["Mg", 0.278, 0.4466, 0.4104], ["O", 0.7069, 0.7485, 0.5781], ["O", 0.9304, 0.3935, 0.8176], ["Mg", 0.7986, 0.3646, 0.2946], ["O", 0.6642, 0.293, 0.5317], ["O", 0.1215, 0.5918, 0.4921], ["O", 0.488, 0.0399, 0.2625], ["Mg", 0.5619, 0.9383, 0.4983], ["Mg", 0.4284, 0.1127, 0.8336], ["O", 0.8258, 0.5853, 0.7744], ["Mg", 0.0628, 0.6706, 0.6438], ["O", 0.0419, 0.7133, 0.3969], ["O", 0.6439, 0.8132, 0.8133], ["O", 0.5952, 0.6928, 0.2843], ["Mg", 0.0496, 0.0194, 0.4835], ["Mg", 0.445, 0.6242, 0.49], ["Mg", 0.2019, 0.1082, 0.5868], ["Mg", 0.0601, 0.9091, 0.7057], ["Hf", 0.1138, 0.0417, 0.8172], ["O", 0.7187, 0.2134, 0.6463], ["O", 0.102, 0.4147, 0.3933], ["O", 0.188, 0.2853, 0.5888], ["O", 0.3172, 0.1653, 0.7874], ["Mg", 0.2738, 0.4274, 0.8964], ["O", 0.7813, 0.9789, 0.2576], ["Mg", 0.6905, 0.5742, 0.5623], ["O", 0.2963, 0.5458, 0.6328], ["O", 0.3969, 0.9519, 0.4769], ["O", 0.2162, 0.4326, 0.7868], ["O", 0.425, 0.4197, 0.8668], ["O", 0.9945, 0.2509, 0.6743], ["Mg", 0.0018, 0.8151, 0.5603], ["Mg", 0.3401, 0.8517, 0.3001], ["O", 0.3585, 0.6881, 0.5428], ["Mg", 0.9421, 0.4993, 0.5268], ["Mg", 0.6465, 0.421, 0.791], ["O", 0.8646, 0.3857, 0.4506], ["O", 0.8574, 0.1419, 0.3507], ["H", 0.693, 0.3889, 0.2142], ["H", 0.4716, 0.0382, 0.2241], ["H", 0.7821, 0.2117, 0.2143], ["H", 0.287, 0.1331, 0.2339], ["H", 0.4082, 0.7157, 0.8895], ["H", 0.6914, 0.5405, 0.9002], ["H", 0.9933, 0.7111, 0.9211], ["H", 0.2239, 0.0332, 0.9147]]}, "definitions": "The barrier for holes is the channel's valence edge less the insulator's, and that for electrons is the insulator's conduction edge less the channel's. By our own rule, the glass's valence edge passes over one filled level for every 20 anions, which in oxides usually puts it 0.2 to 0.7 eV under the highest, and with nitrogen can put it further. Its conduction edge passes over up to as many empty levels that are spread over fewer than ten atoms.", "run_times": ["r²SCAN and HSE06 on the channel in our DFT code, 2 runs (3 to 12 atoms): 24 to 45 s each on 16 vCPUs (AMD EPYC, Intel Xeon).", "melt, quench and vibrations of the glass with PET-MAD, 6 runs (126 atoms): 3,063 to 3,180 s each on 4 vCPUs (AMD EPYC).", "r²SCAN relaxation of the glass in our DFT code, 6 runs (126 atoms): 109 to 370 s each on 16 vCPUs (AMD EPYC, Intel Xeon).", "levels of the glass in our DFT code, once with HSE06 and twice with dielectric-dependent PBE0, 6 runs (126 atoms): 371 to 721 s each on 16 vCPUs (AMD EPYC).", "melt and quench of the film with PET-MAD, 16 runs (161 atoms): 1,849 to 4,138 s each on 4 vCPUs (AMD EPYC, Intel Xeon).", "relaxation of the sheet on the film with PET-MAD and D3, 16 runs (197 atoms): 452 to 980 s each on 4 vCPUs (AMD EPYC).", "r²SCAN+rVV10 relaxation of the stack in our DFT code, 16 runs (197 atoms): 108 to 332 s each on 16 vCPUs (AMD EPYC, Intel Xeon)."]}